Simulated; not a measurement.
{"formula": "Rb2Zn3(SeO3)4", "space_group": "P2_1/c", "property": "relaxed structure and ground state", "method": {"name": "PBEsol", "program": "VASP 6.6.1", "in_general": "The crystal is relaxed with density functional theory in VASP, a plane-wave PAW code, using PBEsol, a GGA functional, with spin. DFT starts from a learned potential's guess (PET-MAD or PET-OMat) where that lies near the starting structure, and from the starting structure too where the guess goes far. A few collinear magnetic orders are tried wherever a moment survives, and the relaxation keeps the starting symmetry unless such an order lowers it. All this is at 0 K, for perfectly ordered crystals, without zero-point energy, spin–orbit coupling, a Hubbard U or long-range dispersion forces. VASP gives the energies, forces and stresses, and our own optimiser moves the atoms and the cell, with the stress corrected for the finite cutoff."}, "caution": "Some of these results are doubtful; see the notes after them.", "values": {"volume_Å3_per_atom": 17.54, "density_g_per_cm3": 3.94, "formation_energy_eV_per_atom": -1.262, "band_gap_eV": 4.08, "least_direct_gap_eV": 4.1, "magnetic_order": "none"}, "structure": {"cell": {"a": 14.157, "b": 6.995, "c": 14.936, "beta": 95.01}, "sites": [["Rb", "4e", 0.0021, 0.1271, 0.3325], ["Rb", "4e", 0.4948, 0.6624, 0.1726], ["Zn", "4e", 0.1064, 0.1594, 0.0774], ["Zn", "4e", 0.2585, 0.1063, 0.7743], ["Zn", "4e", 0.387, 0.1225, 0.0806], ["Se", "4e", 0.1182, 0.6111, 0.4064], ["Se", "4e", 0.2471, 0.5569, 0.7247], ["Se", "4e", 0.2551, -0.0001, 0.5623], ["Se", "4e", 0.3825, 0.6685, 0.4078], ["O", "4e", 0.0135, 0.7226, 0.3708], ["O", "4e", 0.0789, 0.0973, 0.9499], ["O", "4e", 0.1432, 0.073, 0.5812], ["O", "4e", 0.1484, 0.5425, 0.3024], ["O", "4e", 0.1769, 0.5623, 0.6248], ["O", "4e", 0.2035, 0.1405, 0.2759], ["O", "4e", 0.303, 0.1992, 0.5174], ["O", "4e", 0.3103, 0.5093, 0.1698], ["O", "4e", 0.3563, 0.0217, 0.198], ["O", "4e", 0.3705, 0.0543, 0.8598], ["O", "4e", 0.4055, 0.6202, 0.5198], ["O", "4e", 0.4909, 0.7448, 0.3779]], "relaxed_in": "PBEsol", "starting_structure": "a measured one from the Crystallography Open Database", "before_relaxation": {"space_group": "P2_1/c", "cell": {"a": 14.063, "b": 7.103, "c": 14.608, "beta": 94.31}, "sites": [["Rb", "4e", 0.0001, 0.1315, 0.339], ["Rb", "4e", 0.4964, 0.6597, 0.1673], ["Zn", "4e", 0.1052, 0.1591, 0.0758], ["Zn", "4e", 0.2582, 0.101, 0.7702], ["Zn", "4e", 0.3867, 0.1257, 0.0782], ["Se", "4e", 0.1187, 0.6181, 0.4045], ["Se", "4e", 0.2446, 0.5437, 0.7274], ["Se", "4e", 0.2556, 0.0068, 0.552], ["Se", "4e", 0.383, 0.6713, 0.4061], ["O", "4e", 0.016, 0.7262, 0.3717], ["O", "4e", 0.0794, 0.0836, 0.9475], ["O", "4e", 0.145, 0.0764, 0.5702], ["O", "4e", 0.1504, 0.5539, 0.3008], ["O", "4e", 0.1774, 0.5582, 0.6274], ["O", "4e", 0.2006, 0.15, 0.2735], ["O", "4e", 0.3058, 0.1983, 0.5095], ["O", "4e", 0.308, 0.5044, 0.1594], ["O", "4e", 0.3518, 0.0324, 0.1998], ["O", "4e", 0.3717, 0.0399, 0.8534], ["O", "4e", 0.4045, 0.6162, 0.5178], ["O", "4e", 0.4908, 0.7456, 0.3788]]}}, "measured": ["The calculation began from the structure of COD 1560652 (Lü et al., Journal of Solid State Chemistry, 2016, doi:10.1016/j.jssc.2016.09.031)."], "notes_on_the_results": {"notes": ["Relaxed Rb₂Zn₃(SeO₃)₄: space group P2_1/c, 84 atoms in the primitive cell, 17.54 Å³ per atom, 3.94 g/cm³", "Neighbours: Rb1 and Rb2 have 7 O at 2.76 to 3.44 Å [more O from 3.62 Å]. Zn1, Zn2 and Zn3 have 4 O at 1.91 to 1.98 Å [ZnO₄ tetrahedron, angles 91 to 129°]. Se1, Se2, Se3 and Se4 have 3 O at 1.71 to 1.72 Å [SeO₃ trigonal pyramid]. O1, O9 and O12 have 1 Se at 1.72 Å, 1 Zn at 1.97 to 1.98 Å (Se–O–Zn 122 to 126°) and 2 Rb at 2.89 to 3.23 Å. O2, O3, O4, O6, O8, O10 and O11 have 1 Se at 1.71 to 1.72 Å, 1 Zn at 1.94 to 1.98 Å (Se–O–Zn 119 to 128°) and 1 Rb at 2.76 to 3.05 Å. O5 has 1 Se at 1.72 Å, 1 Zn at 1.94 Å (Se–O–Zn 123°) and 1 Rb at 3.44 Å. O7 has 1 Se at 1.71 Å and 1 Zn at 1.91 Å (Se–O–Zn 126°). The shortest Rb–Zn distance is 3.77 Å, Rb–Se 3.81 Å and Zn–Zn 3.86 Å.", "DFT ends in this structure from a learned potential's guess. From the starting structure it ends in a similar one, which isn't clearly lower.", "Formation energy: −1.262 eV per atom, from bcc Rb (space group Im-3m), hcp Zn (space group P6_3/mmc), trigonal Se (space group P3_121) and O₂ molecules.", "Magnetism: no moments survive from a start with parallel spins.", "Band gap (PBEsol): 4.08 eV, indirect, from Γ to the zone-boundary point k = (0.5, 0, 0). At their nearest, the two edges' k-points lie 0.22 Å⁻¹ apart. The least direct gap is 4.10 eV, at a point near k = (0.16, 0, −0.04). Here k is in the reciprocal axes of the conventional cell."]}, "run_times": {"this_calculation": ["The learned potential PET-MAD, first guess at the structure, which DFT may not use (84 atoms): 20 s on 4 vCPUs (Intel Xeon).", "VASP, PBEsol single point, 4 runs (84 atoms): from 18 min (4 k-points, spin-polarised, light settings) to 45 min (18 k-points) on 32 vCPUs, summing to 1.9 h.", "The learned potential PET-OMat, finite-difference Hessian to precondition DFT's relaxation, 3 runs (84 atoms): 26 to 57 s each on 4 vCPUs, summing to 1.8 min.", "VASP, PBEsol relaxation, 3 runs (84 atoms, 4 k-points): from 35 min (3 steps) to 3.6 h (11 steps) on 32 vCPUs, summing to 6.1 h.", "VASP, PBEsol single point with band energies (84 atoms, 8 k-points, bands at 97 k-points): 6.4 h on 32 vCPUs (Intel Xeon).", "Together these used 459 vCPU-hours."]}}